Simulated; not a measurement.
{"formula": "Ag3SbF8", "space_group": "C222", "property": "Mössbauer parameters", "of": {"nucleus": "121Sb"}, "method": {"name": "r²SCAN+rVV10", "program": "dft", "known_error": "In our tests its isomer shifts missed 16 measured ones by 0.5 mm/s on average, and its quadrupole couplings missed 83 measured ones of various elements, three of them Sb's, by 10% in the median."}, "notes": ["The parameters are for atoms at rest. Velocities are for the γ ray of 37.13 keV. The coupling is eQVzz, for the ground level's tabulated quadrupole moment Q of −543 mb (Stone, IAEA, INDC(NDS)-0833, 2021).", "The isomer shift is against InSb, from the density at the nucleus by a straight line that is fitted to the measured shifts of 16 sites. In our tests that line put InSb itself at +0.47 mm/s, and not at zero. How well it ranks similar crystals hasn't been tested.", "Spin–orbit coupling is left out, which can move the gradients at and beside Sb. In our tests it moved some heavy elements' by next to nothing, and Bi's in Bi₂Se₃ by over half.", "Where the asymmetry is near 1, the signs and Vzz's axis say little.", "The remaining notes are on the crystal's structure and ground state.", "r²SCAN+rVV10 puts Cu's and Ag's filled d levels too high, so such a compound's gap is typically 1 to 2 eV too narrow, and can close."], "caution": "The crystal's structure or ground state is in some doubt; see the notes after the results.", "values": {"sites": {"Sb": {"isomer_shift_mm_per_s": 9.75, "quadrupole_coupling_mm_per_s": 2.02, "Vzz_1e21_V_per_m2": -4.61, "asymmetry": 0.87, "Vzz_axis": "along b (towards a neighbouring F)"}}}, "structure": {"cell": {"a": 5.706, "b": 7.759, "c": 8.963}, "sites": [["Ag", "2a", 0, 0, 0], ["Ag", "4k", 0.25, 0.25, 0.8007], ["Sb", "2d", 0, 0, 0.5], ["F", "4g", 0, 0.2712, 0], ["F", "4h", 0, 0.2425, 0.5], ["F", "8l", 0.2308, -0.0045, 0.6535]], "relaxed_in": "r²SCAN+rVV10", "starting_structure": "a calculated one from the Alexandria database"}, "ground_state": {"method": "r²SCAN+rVV10", "program": "dft", "energy_above_hull_meV_per_atom": 129, "magnetic_order": "none"}, "notes_on_the_results": {"notes": ["By Löwdin's projections, Sb's valence shell holds 0.88 s and 1.48 p electrons, of which the p orbital along the axis of Vzz holds 0.50 electrons, and the two across it 0.49 each on average. These counts move charge from anions to cations, so they compare only between sites with like neighbours, and to about 0.03 electron. In our tests an imbalance of under 0.2 electron followed the gradient poorly. In a few test crystals an s electron was worth about −19 mm/s of shift, and a p electron +1.", "The remaining notes are on the crystal's structure and ground state.", "The crystal's relaxation moved far from the starting structure.", "The crystal's strongest bonds, judged by their lengths, formed layers before its relaxation, and now form a three-dimensional network."]}, "run_times": {"this_property": ["r²SCAN+rVV10 single point with electric field gradients (12 atoms, 240 k-points): 30 s on 4 vCPUs (AMD EPYC).", "r²SCAN+rVV10 single point (12 atoms, 240 k-points): 36 s on 4 vCPUs (AMD EPYC).", "Together these used 4.4 vCPU-minutes."]}}